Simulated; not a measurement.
{"formula": "La2NSe", "space_group": "R-3m", "property": "plasma frequency and Fermi velocity", "method": {"name": "r²SCAN", "program": "The DFT code and BoltzTraP2 26.3.1", "known_error": "In our tests on 28 metals, its plasma frequencies missed the measured ones by 13% in the median and were mostly too high, most of all in the magnets Fe and FeSn, at 1.7 and 2.6 times the measured."}, "notes": ["BoltzTraP2 interpolated the bands from 266 irreducible k-points. The sums over the Fermi surface are at 300 K, without spin–orbit coupling. The plasma frequency is Drude's, unscreened. All electrons are taken to have one mean free path λ, which isn't calculated. Correlations that make electrons heavier are left out."], "structure": {"cell": {"a": 3.929, "c": 20.699}, "sites": [["La", "6c", 0, 0, 0.2655], ["N", "3a", 0, 0, 0], ["Se", "3b", 0, 0, 0.5]], "relaxed_in": "r²SCAN", "starting_structure": "a calculated one from the Alexandria database"}, "values": {"plasma_frequency_eV": 3.49, "rms_fermi_velocity_1e5_m_per_s": 4.85, "resistivity_times_mean_free_path_1e-16_ohm_m2": 20.4, "lowest_plasma_frequency_eV": 2.67, "highest_plasma_frequency_eV": 3.84, "resistivity_times_mean_free_path_along_best_axis_1e-16_ohm_m2": 17.2, "resistivity_times_mean_free_path_along_worst_axis_1e-16_ohm_m2": 32.1}, "ground_state": {"method": "r²SCAN", "program": "dft", "energy_above_hull_meV_per_atom": 16, "magnetic_order": "none"}, "notes_on_the_results": {"notes": ["The plasma frequency is 3.84 eV in the ab plane and 2.67 along c, with a root mean square of 3.49. On their own k-mesh, these sums have 0.46 states per eV and atom at the Fermi level.", "The resistivity times λ is 17.2 × 10⁻¹⁶ Ω m² in the ab plane and 32.1 along c, with a harmonic mean of 20.4."]}, "run_times": {"this_property": ["r²SCAN single point with band energies, 3 runs (4 atoms, 500 k-points): from 9 s (bands at 98 k-points) to 14 s (bands at 320 k-points) on 4 vCPUs (AMD EPYC), summing to 32 s.", "BoltzTraP2, band interpolation and Boltzmann transport, 2 runs (4 atoms, 1 band): 2 s (266 irreducible k-points) and 3 s (98 irreducible k-points) on 4 vCPUs (AMD EPYC).", "Together these used 2.5 vCPU-minutes."]}}